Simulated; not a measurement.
{"formula": "Cs2TlRuCl6", "space_group": "Fm-3m", "property": "effective masses", "method": {"name": "r²SCAN+rVV10 without spin–orbit coupling or phonons, as the bare bands' conductivity masses, averaged over each edge's carriers at 300 K", "program": "The DFT code and BoltzTraP2 26.3.1"}, "notes": ["The distance to the next band is the least at one k-point, among the states within 0.1 eV of the edge.", "The masses are averaged over magnetic domains.", "A density-of-states mass is that of one band with both spins which would hold as many carriers.", "Spin–orbit coupling on its heavy atoms can change the masses markedly.", "The moments are held in their order, which a real crystal may have lost at 300 K. Another order, even of nearly the same energy, can halve or double a heavy mass.", "The remaining notes are on the crystal's structure and ground state.", "Without a U, the gap in r²SCAN+rVV10 of a compound with moments on an open d shell can be several times too narrow.", "The magnetic orders were compared without spin–orbit coupling, which is strong on Ru, and can change which is lowest.", "r²SCAN+rVV10 can choose the wrong magnetic order, or give one to a crystal that really has none."], "caution": "Some of these results are doubtful; see the notes after them.", "values": {"electron_mass_mₑ": 9.3, "electron_density_of_states_mass_mₑ": 4.7, "effective_density_of_conduction_states_at_300_K_per_cm3": 2.6e+20, "conduction_bottom_at": "L", "distance_to_the_next_conduction_band_of_its_spin_eV": 1.07, "distance_to_the_conduction_bottom_of_the_other_spin_eV": 0.91, "hole_mass_mₑ": 5.7, "hole_density_of_states_mass_mₑ": 5.3, "effective_density_of_valence_states_at_300_K_per_cm3": 3.1e+20, "valence_top_at": "X", "distance_to_the_next_valence_band_of_its_spin_eV": 0.02, "distance_to_the_valence_top_of_the_other_spin_eV": 0.37}, "structure": {"cell": {"a": 10.641}, "sites": [["Cs", "8c", 0.25, 0.25, 0.25], ["Tl", "4a", 0, 0, 0], ["Ru", "4b", 0.5, 0.5, 0.5], ["Cl", "24e", 0.2773, 0, 0]], "relaxed_in": "r²SCAN+rVV10", "starting_structure": "a calculated one from the Open Quantum Materials Database"}, "ground_state": {"method": "r²SCAN+rVV10", "program": "dft", "energy_above_hull_meV_per_atom": 18, "magnetic_order": "ferromagnetic", "kind_of_order_is_decided_in_this_method": false}, "notes_on_the_results": {"notes": ["The gap of these bands, 0.57 eV, is well under HSE06's, 2.08, so their edges may be other states than the real ones, or have other shapes.", "The remaining notes are on the crystal's structure and ground state.", "The crystal's relaxation began in space group R-3 with 10 atoms in the primitive cell, and ended within 0.03 Å of the higher symmetry of space group Fm-3m.", "The magnetic order is undecided, since the lowest states are too close to rank with confidence. The spins lie 7.5 Å or more apart and hardly couple, so they would be paramagnetic at all but the lowest temperatures."], "on_the_method": {"known_error": "We have no test on magnets or on bands as narrow as its electrons' and holes', whose masses depend strongly on the functional, and whose real carriers often hop as small polarons."}}, "run_times": {"this_property": ["r²SCAN+rVV10 single point with band energies, 4 runs (10 atoms, 324 k-points, spin-polarised): from 26 s (bands at 40 k-points) to 69 s (bands at 278 k-points) on 16 vCPUs (Intel Xeon), summing to 3.4 min.", "BoltzTraP2, band interpolation and Boltzmann transport (10 atoms, 5 bands, 278 irreducible k-points): 4 s on 4 vCPUs (Intel Xeon).", "Together these used 55 vCPU-minutes."]}}